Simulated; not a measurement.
{"formula": "U2Ni2Sn", "space_group": "P4/mbm", "property": "electric field gradients and quadrupole couplings", "method": {"name": "r²SCAN", "program": "our DFT code", "known_error": "In our tests on 74 crystals, none a known magnet or with a U, 83 quadrupole couplings lay typically 10% from the measured ones, but small ones can be far off, and in four salts with nearly degenerate d orbitals Fe's Mössbauer splittings were mostly 1.6 to 3 times too large."}, "notes": ["The gradients are for atoms at rest. Vzz is the tensor's principal value of largest size. A coupling is the size of eQVzz/h, for the isotope's tabulated quadrupole moment Q (Stone, IAEA, INDC(NDS)-0833, 2021).", "Spin–orbit coupling is left out, which can move the gradients at and beside U and Sn. In our tests it moved some heavy elements' by next to nothing, and Bi's in Bi₂Se₃ by over half.", "The gradient at Ni is less sure than the known error says. In our repeats of gradients over 0.3 × 10²¹ V/m² that passed our other checks, our DFT code's and VASP's sizes differed by over a quarter at 17 of 48 sites of Ni and 12 of 44 of Ir, against 4% of all others.", "The remaining notes are on the crystal's structure and ground state.", "A partly filled 5f shell has several states in r²SCAN, and a calculation can end in one that is up to 0.1 eV per atom above the lowest, with another gap and another ranking of the magnetic orders. In our tests, r²SCAN's volumes for metals with moments on uranium ran from 4% too small to 7% too large.", "DFT can miss strong correlation in the 5f bands of uranium, so the real states at the Fermi level may be quite different.", "r²SCAN can give a metal moments that are too large, or that the real one lacks, and can choose the wrong order."], "caution": "Some of these results are doubtful; see the notes after them.", "structure": {"cell": {"a": 7.374, "c": 3.619}, "sites": [["U", "4g", 0.1747, 0.6747, 0], ["Ni", "4h", 0.3762, 0.8762, 0.5], ["Sn", "2b", 0, 0, 0.5]], "relaxed_in": "r²SCAN", "starting_structure": "a calculated one from the Materials Project"}, "values": {"sites": {"U": {"Vzz_1e21_V_per_m2": null}, "Ni": {"Vzz_1e21_V_per_m2": 6.06, "asymmetry": 0.09, "Vzz_axis": "along c", "isotope": "61Ni", "quadrupole_coupling_size_MHz": 23.7, "highest_NQR_line_MHz": 11.9}, "Sn": {"Vzz_1e21_V_per_m2": 4.63, "asymmetry": 0.0}}}, "ground_state": {"method": "r²SCAN", "program": "our DFT code", "energy_above_hull_meV_per_atom": 67, "magnetic_order": "antiferromagnetic"}, "notes_on_the_results": {"notes": ["In 10²¹ V/m², Vzz comes out as −5.82 (asymmetry 0.34) at U. That isn't given as a value, since the f shell may be partly filled, and this calculation can't be relied on for which of its orbitals are filled.", "By Löwdin's projections, Ni's d orbitals hold 8.77 electrons, and dxy + dx²−y² − (dxz + dyz)/2 − dz² is +0.01, with z along the axis of Vzz. These counts move charge from anions to cations, so they compare only between sites with like neighbours, and to about 0.03 electron. A positive imbalance makes Vzz more positive, but uneven p orbitals, which aren't counted, often outweigh it.", "At Sn, a coarser mesh of k-points may change the gradient by up to a quarter, or by 0.04 × 10²¹ V/m² where it is small.", "The gradients are those of the magnetic state, whose order, uneven filling of the orbitals or slight distortion can give a site a gradient or an asymmetry that the structure's symmetry forbids. Where it makes a site's atoms differ, the largest is given. Vzz runs from +4.44 to +4.63 at Sn. An NQR line leaves out the hyperfine field of that order, which would split it.", "The remaining notes are on the crystal's structure and ground state.", "The ground state's moments on uranium are the spins alone, without the orbital moments that spin–orbit coupling brings. The real moments on uranium, and their order, may be quite different, and in many such metals they vanish.", "The pattern of the opposed spins is in doubt, since the order that was lowest in rougher runs seems to lack a change of structure by which the ground state gained.", "Spin–orbit coupling takes the ground state's density of states at the Fermi level from 0.80 to 0.96 per eV per atom. So large a change may come from a sharp peak, and is then unreliable."]}, "run_times": {"this_property": ["Our DFT code, r²SCAN single point with electric field gradients, 2 runs (20 atoms, spin-polarised): 2.6 min (256 k-points) and 5.6 min (500 k-points) on 16 vCPUs (AMD EPYC).", "Our DFT code, r²SCAN single point (20 atoms, 256 k-points, spin-polarised): 2.4 min on 16 vCPUs (AMD EPYC).", "Together these used 2.8 vCPU-hours."]}}